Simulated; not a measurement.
{"step": "CHCCHCHCC* → CHCCH* + CHCC*", "face": "PtSi(011)", "about": "Part of a network of reactions for the thermal atomic layer deposition of PtSi on itself. The slab was cut from the crystal at rev-vdW-DF2's lattice (a = 5.657, b = 3.626, c = 5.967 Å), and is 8.2 Å thick, with its lowest 50% of atoms held and Si outermost. In rev-vdW-DF2 it had the lowest surface energy of 37 endings of 9 low-index faces that aren't polar, each in its smallest cell, at chemical potentials midway between those of the film's equilibria with its two neighbouring solids. In rev-vdW-DF2's tests of this slab with Cl, CO and an adatom, a finer k-mesh than the energies' moved an energy of adsorption by up to 0.02 eV (1.4%), and more held layers by 0.11 eV (9.7%), where the percentages are of those energies' mean size.", "method": "Plane-wave PAW DFT in our DFT code. rev-vdW-DF2 made the structures and vibrations, from starts that learned potentials proposed, and r²SCAN+rVV10, optB88-vdW and RPBE are single points on those structures. optB88-vdW is close kin to rev-vdW-DF2, so their agreement shows little, and RPBE has no dispersion, so it binds large fragments too weakly. A star marks what is adsorbed. Each fragment is alone in its cell on a clean face, where a film that grows is crowded and rough. Energies are electronic, with no zero-point energy unless they say so. The slab is Pt48Si48, with its lowest 48 atoms held, in a cell of 1.58 nm² by 25 Å, with a dipole correction. Its k-mesh is 2×2 shifted for structures and 2×2 shifted for energies, which are extrapolated from a Gaussian smearing of 0.2 eV. Each energy had a search for lower electronic states. rev-vdW-DF2's also tested for a magnet, and the other methods have spin only where it found one. Wavenumbers are with the slab held still, so by the reduced mass the stretch of a bond to one of its atoms is too low, by up to about half where that atom is much the lighter. Reactants and products are each at their lowest found, and apart, from runs that aren't among those timed here. Atoms count as bonded within 1.22 times the sum of their covalent radii plus 0.1 Å, and hollows of different stacking aren't told apart.", "search": "The learned potential PET-MAD began 18 scans and 40 guesses with the bonds half made, and refined the lowest, which it also tried at 24 other places. Another learned potential climbed from 32 copies of the lowest tops. DFT tried 3 of the lowest paths, and a lower one may exist. Moves between sites and conformers are taken to be faster than the step. One calculator jumped between all these structures, which is the likely cause of any warning on its trajectory's energy.", "known_errors": ["Against 15 barriers of small molecules on Ru, Rh, Ir and NiAl, derived from measurements (three are those of functionals that match molecular beams, one of them RPBE), the mean absolute error was 0.41 eV (46% of the mean size) in rev-vdW-DF2, 0.50 (55%) in r²SCAN+rVV10, 0.35 (39%) in optB88-vdW and 0.16 (18%) in RPBE. On average rev-vdW-DF2 put the 7 from the gas 0.56 eV (77%) too low, the 5 splittings on the surface 0.29 eV (31%) too low and the 3 recombinations 0.28 eV (22%) too high. In rev-vdW-DF2, 29 differences between them of over 0.2 eV (0.87 on average) were 58% off, and 86% had the right sign. So rev-vdW-DF2 missed our pass mark (0.2 eV and 25%, with differences under 50% off and 85% right in sign). RPBE met it. Trends between faces are barely tested. No measured case had a halogen, a precursor or a large ligand, or was on Mo or a silicide.", "A random 162 steps were searched again on PET-MAD alone, about three times as hard and from another seed. In rev-vdW-DF2 its top was over 0.1 eV lower (about 14% of a typical barrier) in 24, and that much higher in 11. Only 10 of the lower ones were converged saddles that lead to the products, and those were at most 0.5 eV lower.", "As a test of the program alone, VASP made r²SCAN+rVV10 single points on the same structures for 1099 steps of smaller fragments without spin. Its barriers differed from our DFT code's by a mean 0.004 eV (0.6% of their mean size), and by at most 0.03."], "outcome": "The top is a saddle that was converged on DFT's forces, with a negative curvature along its mode. DFT relaxations from its two sides gave the structures before and after it. Those could stop at 0.05 eV/Å, so either may be a shelf and no true minimum.", "top_above_the_reactants_eV": {"rev-vdW-DF2": 2.23, "r²SCAN+rVV10": 2.34, "optB88-vdW": 2.26, "RPBE": 2.63, "range": "0.40 eV, 17% of their mean size (0.11 eV without RPBE)"}, "reaction_energy_eV": {"rev-vdW-DF2": 0.88, "r²SCAN+rVV10": 0.76, "optB88-vdW": 0.89, "RPBE": 0.97, "range": "0.21 eV, 24% of their mean size (0.13 eV without RPBE)", "signs": "agree"}, "rates": {"about": "By transition-state theory, at kT/h over the highest in free energy of the top and the two sides, with no tunnelling, diffusion or count of equivalent paths. Where two fragments meet, a constant is per site, and is to be multiplied by both coverages. The adsorbate's atoms vibrate harmonically on a rigid slab, with imaginary modes and those under 50 cm⁻¹ raised to that, which understates the entropy of what is loosely bound.", "°C": [200, 300, 400], "forward": {"rev-vdW-DF2_zero_point_change_to_the_top_eV": -0.14, "rev-vdW-DF2_prefactor_over_the_top_at_300_°C_per_s": "6.8e+12", "log10_rate_constant_per_s": {"rev-vdW-DF2": [-9.6, -5.6, -2.8], "r²SCAN+rVV10": [-10.7, -6.5, -3.6], "optB88-vdW": [-9.9, -5.9, -3.0], "RPBE": [-13.9, -9.1, -5.8], "range": [4.3, 3.5, 3.0], "range_without_RPBE": [1.1, 0.9, 0.8]}}, "backward": {"rev-vdW-DF2_zero_point_change_to_the_top_eV": -0.02, "rev-vdW-DF2_prefactor_over_the_top_at_300_°C_per_s": "1.9e+12", "log10_rate_constant_per_s": {"rev-vdW-DF2": [-1.9, 0.6, 2.4], "r²SCAN+rVV10": [-4.3, -1.4, 0.7], "optB88-vdW": [-2.1, 0.4, 2.2], "RPBE": [-5.2, -2.2, 0.0], "range": [3.3, 2.8, 2.4], "range_without_RPBE": [2.4, 2.0, 1.7]}}}, "in_rev-vdW-DF2": {"apart": {"CHCCHCHCC*": "C to 1 Si (×3)", "CHCCH*": "C to 1 Si (×2)", "CHCC*": "C to 1 Si (×2)"}, "along_the_path": {"before": {"eV_against_the_top_on_the_structures_mesh": -1.5, "parting_C3–C5_Å": 1.42, "bonded": "C to 1 Si (×2)"}, "top": {"eV_against_the_top_on_the_structures_mesh": 0.0, "parting_C3–C5_Å": 2.29, "bonded": "C to 1 Si (×3); C to 1 Pt"}, "after": {"eV_against_the_top_on_the_structures_mesh": -0.5, "parting_C3–C5_Å": 3.36, "bonded": "C to 1 Si (×3); C to 1 Pt"}}, "at_the_top": {"bonds_to_the_slab_Å": {"C1–Si(s)": [1.82], "C3–Pt(s)": [2.22], "C5–Si(s)": [1.93], "C8–Si(s)": [1.94]}, "own_bonds_Å": {"C1–C2": 1.26, "C2–C3": 1.36, "C3–H4": 1.09, "C5–H6": 1.1, "C5–C7": 1.34, "C7–C8": 1.3, "C8–H9": 1.09}, "bader_charge_e": -2.0, "bader_charges_e": {"C1": -0.65, "C2": -0.27, "C3": -0.09, "H4": 0.09, "C5": -0.53, "H6": 0.09, "C7": -0.24, "C8": -0.52, "H9": 0.11}, "work_function_eV": {"clean": 5.07, "with_it": 4.77}, "d_band_centre_of_the_bonded_atoms_when_clean_eV": -3.52, "largest_move_of_a_slab_atom_Å": 0.22, "wavenumbers_cm-1": "367i 117 145 170 185 247 308 374 384 454 472 513 533 579 589 763 800 975 998 1033 1140 1169 1767 1862 3041 3071 3073", "structure_Å": "C1 0.00 0.00 1.40; C2 1.22 -0.28 1.53; C3 2.56 -0.46 1.36; H4 3.29 -0.14 2.11; C5 3.31 -2.59 1.78; H6 4.13 -2.57 2.51; C7 2.21 -3.33 1.95; C8 1.17 -4.03 1.63; H9 0.15 -3.89 2.01; Si(s) -0.93 0.56 -0.06; Pt(s) 3.06 -0.21 -0.79; Si(s) 3.76 -2.41 -0.09; Si(s) 1.39 -4.93 -0.07"}}, "run_times": ["a search for a fragment's poses with the learned potential PET-MAD (105 atoms): 804 s on 16 vCPUs (Intel Xeon).", "a search for a step's saddles with the learned potential PET-MAD (105 atoms): 633 s on 16 vCPUs (AMD EPYC).", "rev-vdW-DF2 search for a saddle and its ends in our DFT code, with the learned potential PET-MAD choosing the steps, 2 runs (105 atoms): 1,118 to 1,607 s each on 16 vCPUs (AMD EPYC, Intel Xeon).", "rev-vdW-DF2 relaxation of a slab in our DFT code (96 atoms): 43 s on 16 vCPUs (AMD EPYC).", "rev-vdW-DF2 single point on a slab in our DFT code, with a search for lower electronic states, 3 runs (96 to 105 atoms): 25 to 530 s each on 16 vCPUs (AMD EPYC, Intel Xeon).", "r²SCAN+rVV10 single point on a slab in our DFT code, with a search for lower electronic states, 2 runs (96 to 105 atoms): 137 to 436 s each on 16 vCPUs (AMD EPYC, Intel Xeon).", "optB88-vdW single point on a slab in our DFT code, with a search for lower electronic states, 2 runs (96 to 105 atoms): 42 to 186 s each on 16 vCPUs (AMD EPYC, Intel Xeon).", "RPBE single point on a slab in our DFT code, with a search for lower electronic states, 2 runs (96 to 105 atoms): 25 to 63 s each on 16 vCPUs (AMD EPYC, Intel Xeon).", "searches for saddles and their ends with a learned potential, and not DFT (105 atoms): 25 s on one shared H100.", "rev-vdW-DF2 force constants of an adsorbate by finite differences in our DFT code, 2 runs (105 atoms): 737 to 1,633 s each on 16 vCPUs (AMD EPYC, Intel Xeon)."]}